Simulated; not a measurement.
{"formula": "Sr2Pd4AgIn3", "space_group": "P-4m2", "property": "orbital make-up of the electronic states", "method": {"name": "r²SCAN, with Löwdin's projections of the states", "program": "our DFT code", "known_error": "In our tests on 61 crystals, our DFT code and VASP agreed within 0.05 eV on a centre and 1 point on a share nine times in ten, but another choice of orbitals often changes a share by 10 to 60% of itself, and typically moves a centre by 0.1 eV, or by 0.3 for an early metal's d and 0.7 for a metal's p."}, "notes": ["Our DFT code projects the states on free atoms' orbitals, made orthogonal by Löwdin's method, and our own script averages over energy, so counts and shares are approximate.", "A shell's centre is the mean energy of the middle 80% of its filled states, over all its element's atoms, and its marks are the means around their 10% and 90% points. Its count includes its share of the bonds, so a formally empty shell has one too.", "Energies are from the Fermi level, and states are counted down to −12 eV, or −17 for In 5s and In 5p. A shell may have gaps between its marks, so its centre is a mean and needn't be a level. Weight in a distant band can pull a mark far out, and the centre too.", "Densities of states are of both spins, and are converged to about 5%, except beside narrow peaks and in dips. Those at the Fermi level are averaged over about 0.1 eV, so beside a steep edge they take in its tail.", "The rest of the states lies in shells that aren't named, such as most elements' outer s, or in no orbital, as between the atoms. Most metals' empty p shells aren't projected on, so their neighbours' counts and shares take in part of that weight.", "The empty d shell of Sr is projected on for the shares, and not for the counts.", "The d shell of Sr is wide enough to take in part of the neighbours' states, so its weight at the Fermi level can be too high.", "These states are calculated without spin–orbit coupling, which would split In 5p."], "structure": {"cell": {"a": 4.618, "c": 10.809}, "sites": [["Sr", "2g", 0, 0.5, 0.2484], ["Pd", "1a", 0, 0, 0], ["Pd", "1b", 0.5, 0.5, 0], ["Pd", "2g", 0, 0.5, 0.6345], ["Ag", "1c", 0.5, 0.5, 0.5], ["In", "1d", 0, 0, 0.5], ["In", "2g", 0, 0.5, 0.8777]], "relaxed_in": "r²SCAN", "starting_structure": "a calculated one from the Alexandria database"}, "values": {"filled_shells": {"Pd 4d": {"electrons_per_atom": 9.5, "centre_eV": -2.91, "lower_mark_eV": -4.1, "upper_mark_eV": -2.0}, "Ag 4d": {"electrons_per_atom": 9.9, "centre_eV": -4.68, "lower_mark_eV": -5.0, "upper_mark_eV": -2.8}, "In 5s": {"electrons_per_atom": 1.4, "centre_eV": -5.72, "lower_mark_eV": -7.2, "upper_mark_eV": -1.5}, "In 5p": {"electrons_per_atom": 2.2, "centre_eV": -2.45, "lower_mark_eV": -4.5, "upper_mark_eV": -0.3}}, "states_at_the_fermi_level_per_eV_per_atom": 0.46, "mean_states_per_eV_per_atom_in_ranges_from_the_fermi_level": {"−1.5 to 0 eV": 0.39, "−0.3 to 0 eV": 0.45, "0 to 0.3 eV": 0.5, "0 to 1.5 eV": 0.48}, "shares_at_the_fermi_level_percent": {"In 5p": 43, "Pd 4d": 19, "Sr 4d": 18, "In 5s": 5, "Ag 4d": 1, "the rest": 14}, "states_at_the_fermi_level_per_eV_per_atom_of_its_element": {"Sr 4d": 0.43, "Pd 4d": 0.21, "Ag 4d": 0.051, "In 5s": 0.076, "In 5p": 0.67}}, "ground_state": {"method": "r²SCAN", "program": "our DFT code", "energy_above_hull_meV_per_atom": 59, "magnetic_order": "none"}, "notes_on_the_results": {"notes": ["Within 1.5 eV of the Fermi level the density of states, per eV and atom and averaged over about 0.1 eV, is highest (0.52) at +0.30 eV. Within 1.5 eV of the Fermi level it is lowest (0.29) at −0.65 eV."]}, "run_times": {"this_property": ["Our DFT code, r²SCAN single point with density of states, 2 runs (10 atoms, 256 k-points, 1,176-point k-mesh for the density of states): 46 to 58 s each on 16 vCPUs (Intel Xeon).", "Of these, the runs added for the analysis of the shells (methods run: r²SCAN) used 12 vCPU-minutes.", "Of these, the runs added for the analysis of the Fermi level (methods run: r²SCAN) used 15 vCPU-minutes.", "A calculation may also rest on runs that weren't added for it."]}}